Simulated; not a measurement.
{"formula": "SrBiMnFeO6", "space_group": "R3", "property": "surface energy and band edges", "of": {"face": "(1 1 -2 0)", "terminations": ["half a plane of O, with O at 0.18 Å and O at 1.11 Å beneath it as cut", "half a plane of O, with 2 O at 0.19 Å beneath it as cut"]}, "method": {"name": "r²SCAN+U (U = 1.7 eV on Mn and 2.5 eV on Fe) on a slab, with HSE06 for the band edges that are marked so", "program": "dft"}, "notes": ["The cut leaves half of one plane on each side, and a face that ends in a whole plane can have very different values.", "The cut breaks 14.1 Sr–O (2.52 to 3.00 Å), 5.9 Fe–O (1.99 to 2.03 Å), 3.5 Bi–O (2.34 to 2.47 Å) and 3.5 Mn–O (1.89 to 1.95 Å) bonds per nm², for the two new faces together.", "The slab's two sides differ, so its energy and stress are their means, and any pair of numbers is in the order of the terminations.", "With a U, the d or f electrons at a face may have several states, and no other was sought.", "The slab is bare and stoichiometric. A learned potential (PET-OMat) chose its cut and starting positions, from which r²SCAN+U relaxed it, with its middle held.", "The values leave out spin–orbit coupling.", "The remaining notes are on the crystal's structure and ground state.", "In our tests on oxides, the gap in r²SCAN with a U missed measured ones by 0.5 eV on average, and was about as often too wide as too narrow.", "r²SCAN+U can choose the wrong magnetic order, or give one to a crystal that really has none."], "caution": "Some of these results are doubtful; see the notes after them.", "structure": {"cell": {"a": 5.507, "c": 13.349}, "sites": [["Sr", "3a", 0, 0, 0], ["Bi", "3a", 0, 0, 0.4788], ["Mn", "3a", 0, 0, 0.2518], ["Fe", "3a", 0, 0, 0.7533], ["O", "9b", 0.0214, 0.554, 1.0109], ["O", "9b", 0.1139, 0.3425, 0.8399]], "relaxed_in": "r²SCAN+U (U = 1.7 eV on Mn and 2.5 eV on Fe)", "starting_structure": "a calculated one from the Materials Project", "slab": {"atoms": 120, "thickness_A": 16.5, "surface_cell": {"a": 7.76, "b": 10.94, "gamma": 89.4}}}, "values": {"mean_surface_energy_J_per_m2": null, "ionisation_energy_eV": null, "electron_affinity_eV": null}, "ground_state": {"method": "r²SCAN+U", "program": "dft", "energy_above_hull_meV_per_atom": 8, "magnetic_order": "ferromagnetic"}, "notes_on_the_results": {"notes": ["The slab, or the cell that it's set against, may not have kept the crystal's state of spins and orbitals, since the slab has under a quarter of that cell's gap. So its figures are unreliable, and none is given as a value."], "on_the_method": {"known_error": "None applies, since it gives no value."}}, "run_times": {"this_property": ["The learned potential PET-OMat, first guess at the structure, which DFT may not use (10 atoms): 11 s on 4 vCPUs (AMD EPYC).", "The learned potential PET-OMat, screening and relaxations of candidate slabs, 5 runs (at most 96 atoms): from 54 s (1 face) to 5.5 min (13 faces) on 16 vCPUs (AMD EPYC), summing to 12 min.", "r²SCAN+U single point, 33 runs (spin-polarised): from 16 s (20 atoms, 54 k-points) to 25 min (120 atoms, 35 k-points, cell with vacuum) on 16 vCPUs (AMD EPYC), summing to 2.5 h.", "r²SCAN+U single point, 7 runs (10 atoms, spin-polarised): from 24 s (96 k-points) to 85 s (312 k-points) on 4 vCPUs, summing to 5.0 min.", "r²SCAN+U relaxation in a fixed cell, 10 runs (spin-polarised, cell with vacuum): from 65 s (40 atoms, 9 k-points, 6 steps) to 13 min (80 atoms, 28 k-points, 7 steps) on 16 vCPUs (AMD EPYC), summing to 52 min.", "r²SCAN+U relaxation in a fixed cell (120 atoms, 20 k-points, spin-polarised, cell with vacuum, 10 steps): 12 min on 32 vCPUs (AMD EPYC).", "r²SCAN+U single point with band energies, 3 runs (spin-polarised, cell with vacuum): from 4.2 min (60 atoms, 24 k-points, bands at 29 k-points) to 24 min (120 atoms, 35 k-points, bands at 17 k-points) on 16 vCPUs (AMD EPYC), summing to 37 min.", "r²SCAN+U single point with band energies (10 atoms, 4×4×4 k-mesh, bands at 1 k-point, spin-polarised): 10 s on 4 vCPUs (AMD EPYC).", "HSE06 single point (10 atoms, 4×4×4 k-mesh, spin-polarised): 26 s on 16 vCPUs (Intel Xeon).", "HSE06 single point, 4 runs (spin-polarised, cell with vacuum): from 3.6 min (40 atoms, 9 k-points) to 16 min (80 atoms, 6 k-points) on 16 vCPUs (AMD EPYC), summing to 33 min.", "Together these used 83 vCPU-hours.", "These runs were for 9 cuts of its faces together."]}}